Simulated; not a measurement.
{"formula": "Ag2AlBS4", "space_group": "I-4", "property": "band gap", "method": {"name": "HSE06, without phonons or spin–orbit coupling, but for the values that name the coupling", "program": "dft", "known_error": "In our tests on 80 compounds of Cu or Ag, HSE06 missed the measured gap by 0.35 eV on average, and was usually too narrow."}, "notes": ["HSE06's band edges were sought on its k-mesh, at points where the ground state's bands lie at or near their edges, and where its own levels pointed to a narrower gap. So a place that symmetry doesn't fix is usually taken from those bands, and is only rough.", "Coordinates of k are in the reciprocal axes of the conventional cell."], "structure": {"cell": {"a": 5.591, "c": 9.542}, "sites": [["Ag", "2a", 0, 0, 0], ["Ag", "2c", 0, 0.5, 0.25], ["Al", "2b", 0, 0, 0.5], ["B", "2d", 0, 0.5, 0.75], ["S", "8g", 0.1821, 0.2784, 0.6353]], "relaxed_in": "r²SCAN", "starting_structure": "a calculated one from the Alexandria database"}, "values": {"band_gap_eV": 3.23, "gap_type": "indirect", "valence_top_at": "near k = (0.58, 0.03, 0.01)", "conduction_bottom_at": "Γ", "least_direct_gap_eV": 3.41, "least_direct_gap_at": "Γ", "band_gap_with_spin_orbit_eV": 3.21}, "ground_state": {"method": "r²SCAN", "program": "dft", "energy_above_hull_meV_per_atom": 27, "band_gap_eV": 2.56, "magnetic_order": "none"}, "notes_on_the_results": {"notes": ["The gap with spin–orbit coupling is HSE06's, less the 0.02 eV that the coupling takes from the gap in r²SCAN on this structure."]}, "run_times": {"this_property": ["HSE06 single point with band energies (8 atoms, 4×4×4 k-mesh, bands at 1 k-point): 19 s on 16 vCPUs (Intel Xeon).", "r²SCAN+SOC single point with band energies (8 atoms, 4×4×4 k-mesh, with a search for the band edges): 88 s on 16 vCPUs (AMD EPYC).", "Together these used 29 vCPU-minutes.", "Of these, the runs added for a study of the band edges with spin–orbit coupling used 23 vCPU-minutes."]}}